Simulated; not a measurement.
{"formula": "Li2ZnSnS4", "space_group": "Pc", "property": "piezoelectric response", "method": {"name": "r²SCAN, from the Berry phases and stresses of strained cells, the Born charges and the vibrations at Γ, at 0 K", "program": "dft", "known_error": "In our tests of r²SCAN on three crystals like wurtzite, d₃₃ was 2 to 20% from the measured one, and a soft crystal's coefficients, or those whose electrons' and atoms' parts largely cancel, can be much further off."}, "notes": ["The coefficients are the independent ones of one domain, in Voigt's notation, with x along a and y in the plane of a and b. e is for a held strain, and d for a free crystal. Both change sign in the inverted crystal.", "The values leave out spin–orbit coupling.", "The remaining notes are on the crystal's structure and ground state.", "The gap in r²SCAN is typically 20 to 30% too narrow, by our tests."], "structure": {"cell": {"a": 6.393, "b": 6.734, "c": 10.211, "beta": 128.72}, "sites": [["Li", "2a", 0, 0.1633, 0], ["Li", "2a", 0.253, 0.3346, 0.7535], ["Zn", "2a", 0.7475, 0.3263, 0.2506], ["Sn", "2a", 0.4989, 0.1724, 0.5024], ["S", "2a", 0.116, 0.1799, 0.4964], ["S", "2a", 0.3832, 0.3271, 0.2529], ["S", "2a", 0.6262, 0.1657, 0.0087], ["S", "2a", 0.866, 0.3446, 0.7487]], "relaxed_in": "r²SCAN", "starting_structure": "a calculated one from the Materials Project"}, "values": {"largest_longitudinal_e_C_per_m2": 0.28, "largest_longitudinal_d_pC_per_N": 5.3, "largest_shear_d_pC_per_N": 9.0, "size_of_hydrostatic_d_pC_per_N": 0.7, "largest_longitudinal_g_mV_m_per_N": 75.6, "largest_thickness_coupling_k2_percent": 1.5, "largest_shear_thickness_coupling_k2_percent": 2.6, "largest_clamped_film_e31f_C_per_m2": 0.27, "largest_harvesting_figure_GPa": 1.1, "e_C_per_m2": {"e11": -0.28, "e12": 0.15, "e13": 0.18, "e15": -0.01, "e24": 0.01, "e26": 0.15, "e31": -0.02, "e32": 0.02, "e33": 0.0, "e35": 0.12}, "d_pC_per_N": {"d11": -5.3, "d12": 2.0, "d13": 4.0, "d15": -0.9, "d24": 0.9, "d26": 9.0, "d31": -0.4, "d32": 0.4, "d33": -0.1, "d35": 6.0}, "elastic_constants_GPa": {"C11": 81.0, "C12": 24.1, "C13": 24.4, "C22": 72.8, "C23": 32.8, "C33": 62.2, "C44": 21.1, "C55": 19.4, "C66": 16.3, "C15": -0.2, "C25": -0.1, "C35": 0.4, "C46": -0.5}}, "ground_state": {"method": "r²SCAN", "program": "dft", "energy_above_hull_meV_per_atom": 0, "magnetic_order": "none"}, "notes_on_the_results": {"notes": ["The longitudinal e is largest in size along (x, y, z) = (1.00, 0.00, 0.03), at −0.28 C/m². Of that, +0.48 comes from the electrons with the atoms held, and −0.76 from the atoms' shifts.", "A plate's most nearly longitudinal thickness vibration has a coupling k² of up to 1.5%, with the plate's normal along (x, y, z) = (1.00, 0.00, 0.04). Along it, the static permittivity with the cell held is 7.6, and the stiffness against stretching is 81 GPa. A shear thickness vibration's k² is up to 2.6%, with the normal along (x, y, z) = (−0.85, 0.00, 0.53). Its motion is along (x, y, z) = (0.42, 0.00, 0.91), with an e of 0.20 C/m² in size and a stiffness at zero field of 21.8 GPa. The static permittivity along that normal is 7.5.", "In a film that its substrate holds in the plane, the transverse coefficient e₃₁,f, which is the charge on its faces for a stretch in the plane, is up to 0.27 C/m² in size, with the film's normal along a. With that normal, e₃₁,f is +0.27 C/m² for a stretch along (x, y, z) = (0.00, 0.00, 1.00), against +0.23 for one across that. Of the +0.27, −0.41 comes from the electrons with the atoms held, and +0.68 from the atoms' shifts. The harvesting figure e₃₁,f²/ε is up to 1.1 GPa, with the normal along (x, y, z) = (1.00, 0.00, 0.02), where the film's relative permittivity is 7.8.", "In size, the largest longitudinal d is 5.3 pC/N, along (x, y, z) = (1.00, 0.00, 0.03). The largest voltage coefficient g of a plate with electrodes on its faces, which is d over the free crystal's permittivity, both along its normal, is 75.6 mV m/N, along (x, y, z) = (1.00, 0.00, 0.03). The largest shear coefficient of any cut is 9.0 pC/N in size, with the field along b, and the shear in a plane that contains the field. The hydrostatic coefficient, which is the polarisation that an equal pressure on all sides gives, is 0.7 pC/N in size."]}, "run_times": {"this_property": ["r²SCAN DFPT Γ-point phonons, permittivity and Born charges with their ground state (16 atoms, 48 k-points, further k-points of its own for the field's response): 5 s on one H100 GPU.", "r²SCAN single point with Berry-phase polarisation, 5 runs (16 atoms, 4×4×4 k-mesh): 22 to 28 s each on 4 vCPUs (AMD EPYC), summing to 2.0 min.", "r²SCAN single point with Berry-phase polarisation, 4 runs (16 atoms, 4×4×4 k-mesh): 10 to 11 s each on 16 vCPUs (AMD EPYC), summing to 43 s.", "Together these used 20 vCPU-minutes and 5 s of an H100."]}}